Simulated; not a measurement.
{"formula": "Tl2YInCl6", "space_group": "R3", "property": "relaxed structure and formation energy", "method": {"name": "r²SCAN+rVV10", "program": "our DFT code"}, "notes": ["A learned potential took the relaxation's first steps, and DFT finished it. No distortion of lower symmetry was looked for, except any that an order of spins or orbitals brings, so the crystal may be unstable against one.", "The values with spin–orbit coupling rest on a further run, with no atom moved. All the others leave it out. In our tests on six compounds, our DFT code and VASP differed by 0.01 eV per atom on average in the coupling's effect on the formation energy.", "The hull is built from a list of measured and predicted phases of these elements, in the same method. Most of those were relaxed by a learned potential and then loosely by DFT, which in a few left the potential's cell as it was.", "In our tests the cohesive energies of 22 transition metals missed by 0.4 eV per atom on average, and a compound carries its elements' errors in proportion.", "Without spin–orbit coupling, which lowers free atoms of Tl, Pb, Bi and Po, the cohesive energy is too high.", "A label such as Tl1 counts that element's sites, in the structure's order.", "Our list of phases has no other structure of this formula, so none was compared.", "The gap of a halide in r²SCAN+rVV10 is typically 25 to 35% too narrow, by our tests.", "With spin–orbit coupling a gap in r²SCAN+rVV10 is usually too narrow, so it needn't be nearer the real one than the gap without."], "caution": "Some of these results are doubtful; see the notes after them.", "structure": {"cell": {"a": 7.97, "c": 16.574}, "sites": [["Tl", "3a", 0, 0, 0], ["Tl", "3a", 0, 0, 0.4802], ["Y", "3a", 0, 0, 0.7275], ["In", "3a", 0, 0, 0.2471], ["Cl", "9b", 0.0259, 0.4158, 0.4753], ["Cl", "9b", 0.0817, 0.6801, 0.2946]], "relaxed_in": "r²SCAN+rVV10", "before_relaxation": {"source": "a calculated one from the Alexandria database", "space_group": "R3", "cell": {"a": 7.834, "c": 19.828}, "sites": [["Tl", "3a", 0, 0, 0], ["Tl", "3a", 0, 0, 0.4904], ["Y", "3a", 0, 0, 0.7016], ["In", "3a", 0, 0, 0.2114], ["Cl", "9b", 0.0241, 0.4111, 0.4391], ["Cl", "9b", 0.0815, 0.6968, 0.2838]]}}, "values": {"formation_energy_eV_per_atom": -1.752, "energy_above_hull_meV_per_atom": 60, "cohesive_energy_eV_per_atom": 3.71, "band_gap_eV": 2.96, "gap_is_direct": false, "least_direct_gap_eV": 2.98, "density_g_per_cm3": 4.51, "volume_Å3_per_atom": 30.39, "magnetic_order": "none", "formation_energy_with_spin_orbit_eV_per_atom": -1.713, "band_gap_with_spin_orbit_eV": 2.75, "least_direct_gap_with_spin_orbit_eV": 2.82, "dimensions_of_bonding": 3, "is_polar": true, "nearest_neighbours_Å": {"Y–Cl": 2.63, "In–Cl": 3.03, "Tl–Cl": 3.14}, "neighbours": {"Tl1": "6 Cl (3 at 3.14 and 3 at 3.50 Å) [3 more Cl at 3.89 Å]", "Tl2": "6 Cl (3 at 3.20 and 3 at 3.22 Å)", "Y": "6 Cl (3 at 2.63 and 3 at 2.64 Å) [YCl₆ octahedron, angles 85 to 96°]", "In": "6 Cl (3 at 3.03 and 3 at 3.13 Å)", "Cl1": "1 Y at 2.63 Å, 1 In at 3.13 Å and 2 Tl at 3.22 and 3.50 Å", "Cl2": "1 Y at 2.64 Å, 1 In at 3.03 Å and 2 Tl at 3.14 and 3.20 Å"}, "shortest_distances_of_other_pairs_Å": {"Tl–In": 3.86}, "lowest_mixture_of_other_formulas": [{"formula": "Tl2YCl5", "space_group": "Pnma", "share_of_atoms": 0.8, "formation_energy_eV_per_atom": -2.012, "structure_is_from": "Alexandria"}, {"formula": "In7Cl9", "space_group": "Pa-3", "share_of_atoms": 0.178, "formation_energy_eV_per_atom": -1.137, "structure_is_from": "the Materials Project"}, {"formula": "In", "share_of_atoms": 0.022}], "energy_above_that_mixture_meV_per_atom": 60}, "notes_on_the_results": {"notes": ["The crystal's relaxation moved far from the starting structure.", "Through its 6 Cl, Tl1 shares a face with 1 In, edges with 3 Y, and corners with 6 Tl (Tl–Cl–Tl 101 to 122°) and 3 In. Through its 6 Cl, Tl2 shares a face with 1 Y, edges with 3 In, and corners with 6 Tl (Tl–Cl–Tl 101 to 122°) and 3 Y. Through its 6 Cl, Y shares a face with 1 Tl, edges with 3 Tl, and corners with 3 Tl and 6 In. Through its 6 Cl, In shares a face with 1 Tl, edges with 3 Tl, and corners with 3 Tl and 6 Y.", "The formation energy is relative to hcp Tl, hcp Y (ferromagnetic in r²SCAN+rVV10, unlike the real metal; the moments lower that metal by about 40 meV per Y atom), fcc In and Cl₂ molecules.", "No moments survive from a start with parallel spins.", "The band gap is indirect, from Γ to the zone-boundary point k = (0, 0, 1.5). The least direct gap lies at the zone-boundary point k = (0, 0, 1.5). Here k is in the reciprocal axes of the conventional cell."], "on_the_method": {"known_error": "On compounds with a large volume per atom in our tests, it missed measured formation enthalpies by 0.06 eV per atom and volumes by 1.7% on average. Its competing phases and elements may have used any of our builds. Put on one zero, their energies agreed within 0.13 meV per atom in nine of ten, but about one magnetic run in fifty ended in another state."}}, "run_times": {"relaxation_and_ground_state": ["The learned potential PET-MAD, first guess at the structure, which DFT may not use (10 atoms): 12 s on 4 vCPUs (AMD EPYC).", "Our DFT code, r²SCAN+rVV10 single point, 2 runs (10 atoms, 3×3×3 k-mesh): 8 s and 13 s (spin-polarised) on 4 vCPUs (Intel Xeon).", "Our DFT code, r²SCAN+rVV10 relaxation (10 atoms, 3×3×3 k-mesh, 10 steps): 30 s on 4 vCPUs (Intel Xeon).", "Our DFT code, r²SCAN+rVV10 relaxation, 2 runs (10 atoms, 2 steps): 5 s (50 k-points) and 9 s (162 k-points) on 16 vCPUs.", "Our DFT code, r²SCAN+rVV10 single point with band energies (10 atoms, 50 k-points, bands at 46 k-points): 12 s on 16 vCPUs (Intel Xeon).", "Our DFT code, r²SCAN+rVV10 single point with band energies (10 atoms, 50 k-points, bands at 6 k-points): 14 s on 4 vCPUs (Intel Xeon).", "Our DFT code, r²SCAN+rVV10+SOC single point with band energies, 2 runs (10 atoms, 3×3×3 k-mesh): 8 s (bands at 8 k-points) and 8 s (with a search for the band edges over many further k-points) on 16 vCPUs.", "Together these used 16 vCPU-minutes."]}}